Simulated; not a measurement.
{"formula": "HfRhPdPt", "space_group": "Pmmm", "property": "relaxed structure and formation energy", "method": {"name": "r²SCAN", "program": "dft", "known_error": "On alloys and other crystals with few anions or none in our tests, it missed measured formation enthalpies by 0.05 eV per atom and volumes by 1.5% on average. Its competing phases and elements may have used any of our builds. Put on one zero, their energies agreed within 0.13 meV per atom in nine of ten, but about one magnetic run in fifty ended in another state."}, "notes": ["A learned potential took the relaxation's first steps, and DFT finished it. No distortion of lower symmetry was looked for, except any that an order of spins or orbitals brings, so the crystal may be unstable against one.", "The values with spin–orbit coupling rest on a further run, with no atom moved. All the others leave it out.", "The hull is built from a list of measured and predicted phases of these elements, in the same method. Most of those were relaxed by a learned potential and then loosely by DFT, which in a few left the potential's cell as it was.", "In our tests the cohesive energies of 22 transition metals missed by 0.4 eV per atom on average, and a compound carries its elements' errors in proportion.", "The states at the Fermi level are averaged over about 0.1 eV.", "The formation energy is relative to hcp Hf, fcc Rh, fcc Pd (ferromagnetic in r²SCAN, unlike the real metal; the moments lower that metal by about 10 meV per Pd atom) and fcc Pt.", "Our list of phases has no other structure of this formula, so none was compared."], "structure": {"cell": {"a": 3.92, "b": 3.947, "c": 4.027}, "sites": [["Hf", "1a", 0, 0, 0], ["Rh", "1f", 0.5, 0.5, 0], ["Pd", "1g", 0, 0.5, 0.5], ["Pt", "1d", 0.5, 0, 0.5]], "relaxed_in": "r²SCAN", "before_relaxation": {"source": "a calculated one from the Alexandria database", "space_group": "Pmmm", "cell": {"a": 3.943, "b": 3.972, "c": 4.061}, "sites": [["Hf", "1a", 0, 0, 0], ["Rh", "1f", 0.5, 0.5, 0], ["Pd", "1g", 0, 0.5, 0.5], ["Pt", "1d", 0.5, 0, 0.5]]}}, "values": {"formation_energy_eV_per_atom": -0.953, "energy_above_hull_meV_per_atom": 19, "cohesive_energy_eV_per_atom": 6.35, "band_gap_eV": 0.0, "states_at_fermi_level_per_eV_per_atom": 0.82, "unenhanced_sommerfeld_coefficient_mJ_per_K2_per_mol_of_atoms": 1.94, "density_g_per_cm3": 15.53, "volume_Å3_per_atom": 15.58, "magnetic_order": "none", "formation_energy_with_spin_orbit_eV_per_atom": -0.946, "band_gap_with_spin_orbit_eV": 0.0, "states_at_fermi_level_with_spin_orbit_per_eV_per_atom": 0.84, "dimensions_of_bonding": 3, "is_polar": false, "nearest_neighbours_Å": {"Hf–Rh": 2.78, "Pd–Pt": 2.78}, "neighbours": {"Hf": "4 Rh at 2.78 Å, 4 Pt at 2.81 Å and 4 Pd at 2.82 Å [cuboctahedron]", "Rh": "4 Hf at 2.78 Å, 4 Pd at 2.81 Å and 4 Pt at 2.82 Å [cuboctahedron]", "Pd": "4 Pt at 2.78 Å, 4 Rh at 2.81 Å and 4 Hf at 2.82 Å [cuboctahedron]", "Pt": "4 Pd at 2.78 Å, 4 Hf at 2.81 Å and 4 Rh at 2.82 Å [cuboctahedron]"}, "shortest_distances_of_other_pairs_Å": {"Hf–Hf": 3.92, "Rh–Rh": 3.92, "Pd–Pd": 3.92, "Pt–Pt": 3.92}, "lowest_mixture_of_other_formulas": [{"formula": "Hf2Rh3Pt3", "space_group": "Pmmm", "share_of_atoms": 0.667, "formation_energy_eV_per_atom": -1.017, "structure_is_from": "Alexandria"}, {"formula": "HfPd3", "space_group": "P6_3/mmc", "share_of_atoms": 0.333, "formation_energy_eV_per_atom": -0.881, "structure_is_from": "the Materials Project"}], "energy_above_that_mixture_meV_per_atom": 19}, "notes_on_the_results": {"notes": ["No lower state came from starting with parallel or opposed spins."]}, "run_times": {"relaxation_and_ground_state": ["The learned potential PET-MAD, first guess at the structure, which DFT may not use (4 atoms): 12 s on 4 vCPUs (Intel Xeon).", "r²SCAN single point, 18 runs: from 6 s (4 atoms, 490 k-points, light settings) to 19 s (8 atoms, 250 k-points, spin-polarised, light settings) on 4 vCPUs (AMD EPYC), summing to 3.2 min.", "r²SCAN relaxation (4 atoms, 588 k-points, 5 steps): 13 s on 4 vCPUs (AMD EPYC).", "r²SCAN relaxation (4 atoms, 3,380 k-points, 5 steps): 20 s on 16 vCPUs (AMD EPYC).", "r²SCAN single point with band energies (4 atoms, 686 k-points, bands at 530 k-points): 13 s on 4 vCPUs (AMD EPYC).", "r²SCAN single point with density of states (4 atoms, 2,304 k-points): 20 s on 4 vCPUs (AMD EPYC).", "r²SCAN+SOC single point with density of states (4 atoms, 2,304 k-points): 31 s on 16 vCPUs (AMD EPYC).", "Together these used 30 vCPU-minutes."]}}